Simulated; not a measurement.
{"formula": "GaSe", "space_group": "C2/m", "property": "self-trapping of a carrier as a small polaron", "of": {"carrier": "electron"}, "method": {"name": "r²SCAN+rVV10 supercell at one k-point, searched from several distortions in PBEsol, with the carrier's self-interaction avoided by taking its energy from an orbital of the distorted, neutral cell and its forces from a run with a twentieth of it, and corrected for the cell's size", "program": "VASP 6.6.1, with our DFT code for the permittivities, and pydefect 0.10.1 for the correction", "known_error": "In 34 cases in oxides and halides, of which only three were free holes, it agreed with measurement on whether a carrier traps itself."}, "notes": ["A starting distortion around a single atom was calculated for Ga, and for no other element.", "Only a few of the crystal's bonds and sites were distorted, so a trap elsewhere isn't ruled out.", "The remaining notes are on the crystal's structure and ground state.", "The gap in r²SCAN+rVV10 is typically 20 to 30% too narrow, by our tests."], "structure": {"cell": {"a": 16.601, "b": 3.757, "c": 9.818, "beta": 104.74}, "sites": [["Ga", "4i", 0.0665, 0, 0.0876], ["Ga", "4i", 0.2539, 0, 0.699], ["Ga", "4i", 0.3623, 0, 0.5754], ["Se", "4i", 0.0441, 0, 0.3296], ["Se", "4i", 0.3438, 0, 0.3202], ["Se", "4i", 0.3423, 0, 0.9418]], "relaxed_in": "r²SCAN+rVV10", "starting_structure": "a calculated one from the Alexandria database"}, "values": {"trapping_energy_eV": 0.0}, "ground_state": {"method": "r²SCAN+rVV10", "program": "our DFT code", "energy_above_hull_meV_per_atom": 17, "magnetic_order": "none"}, "notes_on_the_results": {"notes": ["The supercell has 48 atoms, and its images lie 10.0 Å apart. In that cell, at one mean-value k-point, away from Γ, VASP relaxed four starting distortions with PBEsol, and then with r²SCAN+rVV10 the two lowest that stayed localised. In r²SCAN+rVV10, at that k-point, the undistorted cell's lowest empty orbital is 60% on Ga and 40% on Se, counting only what lies within spheres about the atoms, which would miss much of it if it is s-like.", "No self-trapped electron was found. Held on and around one Ga (one with 1 Ga and 3 Se neighbours), it costs 0.44 eV more than a free electron at the conduction-band bottom, and is on the verge of spreading out. So the trapping energy is given as 0. A large polaron, wider than the cell, isn't ruled out.", "The remaining notes are on the crystal's structure and ground state.", "The crystal lies 17 meV per atom above another structure of this formula, a measured one (COD 2105478) in space group P-6m2."]}, "run_times": {"this_property": ["Our DFT code, r²SCAN single point, 2 runs (12 atoms): 20 s (36 k-points) and 36 s (144 k-points) on 4 vCPUs (AMD EPYC).", "Our DFT code, r²SCAN single point with band energies (12 atoms, 36 k-points, bands at 61 k-points): 8 s on 16 vCPUs (AMD EPYC).", "Our DFT code, r²SCAN single point with band energies (12 atoms, 36 k-points, bands at 5 k-points): 16 s on 4 vCPUs (AMD EPYC).", "Our DFT code, r²SCAN DFPT Γ-point phonons, permittivity and Born charges with their ground state (12 atoms, 60 k-points, further k-points of its own for the field's response): 95 s on 16 vCPUs (Intel Xeon).", "pydefect, finite-size charge corrections, 6 runs: 2 to 4 s each on 4 vCPUs (Intel Xeon), summing to 18 s."]}}